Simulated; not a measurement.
{"series": "Ions by the loss of X from AsHX2, in the gas", "what_changes": "the ligand X", "about": "These values are gathered from the members' own records, and the series may have further members that aren't given here. A pair of members is compared in the methods that have both. The methods disagree on it if two put it in opposite orders, each by more than any stated margin, and it's otherwise too close to tell if one is within that margin. Signs are counted likewise. A percentage is null where the mean size is within the margin. Agreement between methods doesn't show that they're right.", "quantities": [{"quantity": "the threshold at 0 K of dissociative attachment, with the electron on what is lost, in eV", "methods_and_checks": ["A threshold is the least energy that an electron has to bring for the parts at rest, with no barrier or resonance calculated, and a negative one means that the step gives out energy. Single points in PySCF, in a triple-zeta basis with diffuse functions (quadruple zeta for CCSD(T)), on ωB97X-D3(BJ) structures, with a shared spin–orbit shift and, unless the value is vertical, zero-point energy. A member may never have been made. Each ion has the lowest form that any start reached. Other isomers weren't searched for, and may lie lower. Thresholds of attachment aren't checked against measurements."], "members": [{"member": "e⁻ + AsHMe2 → AsHMe + CH3⁻ (X = Me)", "ωB97M-V": 2.64, "PBE0-D3(BJ)": 2.73, "r²SCAN-D4": 2.61, "B2GP-PLYP-D3(BJ)": 2.68, "CCSD(T)": 2.63}, {"member": "e⁻ + AsHF2 → AsHF + F⁻ (X = F)", "ωB97M-V": 1.28, "PBE0-D3(BJ)": 1.27, "r²SCAN-D4": 1.3, "B2GP-PLYP-D3(BJ)": 1.23, "CCSD(T)": 1.32}, {"member": "e⁻ + AsHCl2 → AsHCl + Cl⁻ (X = Cl)", "ωB97M-V": -0.43, "PBE0-D3(BJ)": -0.35, "r²SCAN-D4": -0.41, "B2GP-PLYP-D3(BJ)": -0.41, "CCSD(T)": -0.41}, {"member": "e⁻ + AsHBr2 → AsHBr + Br⁻ (X = Br)", "ωB97M-V": -0.74, "PBE0-D3(BJ)": -0.64, "r²SCAN-D4": -0.7, "B2GP-PLYP-D3(BJ)": -0.68, "CCSD(T)": -0.74}, {"member": "e⁻ + AsH(NHMe)2 → AsH(NHMe) + NHMe⁻ (X = NHMe, methylamido)", "ωB97M-V": 2.19, "PBE0-D3(BJ)": 2.2, "r²SCAN-D4": 2.08, "B2GP-PLYP-D3(BJ)": 2.21, "CCSD(T)": 2.21}, {"member": "e⁻ + AsH(NEtMe)2 → AsH(NEtMe) + NEtMe⁻ (X = NEtMe, ethylmethylamido)", "ωB97M-V": 1.69, "PBE0-D3(BJ)": 1.66, "r²SCAN-D4": 1.47, "B2GP-PLYP-D3(BJ)": 1.71, "CCSD(T)": 1.74}, {"member": "e⁻ + AsH(NEt2)2 → AsH(NEt2) + NEt2⁻ (X = NEt2, diethylamido)", "ωB97M-V": 1.55, "PBE0-D3(BJ)": 1.51, "r²SCAN-D4": 1.31, "B2GP-PLYP-D3(BJ)": 1.56}, {"member": "e⁻ + AsH(OiPr)2 → AsH(OiPr) + OiPr⁻ (X = OiPr, isopropoxo)", "ωB97M-V": 1.41, "PBE0-D3(BJ)": 1.37, "r²SCAN-D4": 1.27, "B2GP-PLYP-D3(BJ)": 1.43, "CCSD(T)": 1.45}], "agreement": {"margin": 0.05, "all methods": {"on_each_member's_sign": {"agree": 8, "disagree": 0}, "on_each_pair's_order": {"agree": 25, "disagree": 0, "too_close_to_tell": 3}}, "PBE0-D3(BJ) against ωB97M-V": {"on_each_member's_sign": {"agree": 8, "disagree": 0}, "on_each_pair's_order": {"agree": 28, "disagree": 0}, "mean_difference": 0.02, "mean_absolute_difference_as_percent_of_the_mean_size": 3.4, "mean_absolute_difference_in_changes_between_members_as_percent_of_their_mean_size": 5.2}, "r²SCAN-D4 against ωB97M-V": {"on_each_member's_sign": {"agree": 8, "disagree": 0}, "on_each_pair's_order": {"agree": 25, "disagree": 0, "too_close_to_tell": 3}, "mean_difference": -0.0825, "mean_absolute_difference_as_percent_of_the_mean_size": 6.9, "mean_absolute_difference_in_changes_between_members_as_percent_of_their_mean_size": 9.8}, "B2GP-PLYP-D3(BJ) against ωB97M-V": {"on_each_member's_sign": {"agree": 8, "disagree": 0}, "on_each_pair's_order": {"agree": 28, "disagree": 0}, "mean_difference": 0.0175, "mean_absolute_difference_as_percent_of_the_mean_size": 2.0, "mean_absolute_difference_in_changes_between_members_as_percent_of_their_mean_size": 2.4}, "CCSD(T) against ωB97M-V": {"on_each_member's_sign": {"agree": 7, "disagree": 0}, "on_each_pair's_order": {"agree": 21, "disagree": 0}, "mean_difference": 0.0229, "mean_absolute_difference_as_percent_of_the_mean_size": 1.7, "mean_absolute_difference_in_changes_between_members_as_percent_of_their_mean_size": 1.8}}}, {"quantity": "the threshold at 0 K of dissociative ionisation, in eV", "methods_and_checks": ["A threshold is the least energy that an electron has to bring for the parts at rest, with no barrier or resonance calculated, and a negative one means that the step gives out energy. Single points in PySCF, in a triple-zeta basis with diffuse functions (quadruple zeta for CCSD(T)), on ωB97X-D3(BJ) structures, with a shared spin–orbit shift and, unless the value is vertical, zero-point energy. A member may never have been made. Each ion has the lowest form that any start reached. Other isomers weren't searched for, and may lie lower. The check that follows covers only the members that are marked as within it. On 16 measured thresholds of dissociative ionisation (of halomethanes, three hydrides and three carbonyls), ωB97M-V is off by a mean of 0.25 eV (2.1%), which passes the limit of 3% that was set beforehand, as do its trends."], "members": [{"member": "e⁻ + AsHMe2 → AsHMe⁺ + CH3 + 2 e⁻ (X = Me)", "ωB97M-V": 11.13, "PBE0-D3(BJ)": 11.21, "r²SCAN-D4": 11.16, "B2GP-PLYP-D3(BJ)": 11.12, "CCSD(T)": 11.18}, {"member": "e⁻ + AsHF2 → AsHF⁺ + F + 2 e⁻ (X = F)", "ωB97M-V": 13.79, "PBE0-D3(BJ)": 13.82, "r²SCAN-D4": 14.0, "B2GP-PLYP-D3(BJ)": 13.8, "CCSD(T)": 13.86}, {"member": "e⁻ + AsHBr2 → AsHBr⁺ + Br + 2 e⁻ (X = Br)", "ωB97M-V": 11.23, "PBE0-D3(BJ)": 11.43, "r²SCAN-D4": 11.49, "B2GP-PLYP-D3(BJ)": 11.27, "CCSD(T)": 11.24}, {"member": "e⁻ + AsH(NHMe)2 → AsH(NHMe)⁺ + NHMe + 2 e⁻ (X = NHMe, methylamido)", "ωB97M-V": 9.58, "PBE0-D3(BJ)": 9.56, "r²SCAN-D4": 9.43, "B2GP-PLYP-D3(BJ)": 9.52, "CCSD(T)": 9.59}, {"member": "e⁻ + AsH(NEtMe)2 → AsH(NEtMe)⁺ + NEtMe + 2 e⁻ (X = NEtMe, ethylmethylamido)", "ωB97M-V": 8.92, "PBE0-D3(BJ)": 8.85, "r²SCAN-D4": 8.67, "B2GP-PLYP-D3(BJ)": 8.85, "CCSD(T)": 8.94}, {"member": "e⁻ + AsH(NEt2)2 → AsH(NEt2)⁺ + NEt2 + 2 e⁻ (X = NEt2, diethylamido)", "ωB97M-V": 8.8, "PBE0-D3(BJ)": 8.71, "r²SCAN-D4": 8.52, "B2GP-PLYP-D3(BJ)": 8.71}, {"member": "e⁻ + AsH(OiPr)2 → AsH(OiPr)⁺ + OiPr + 2 e⁻ (X = OiPr, isopropoxo)", "ωB97M-V": 10.8, "PBE0-D3(BJ)": 10.72, "r²SCAN-D4": 10.67, "B2GP-PLYP-D3(BJ)": 10.82, "CCSD(T)": 10.94}], "agreement": {"margin": 0.05, "all methods": {"on_each_member's_sign": {"agree": 7, "disagree": 0}, "on_each_pair's_order": {"agree": 21, "disagree": 0}}, "PBE0-D3(BJ) against ωB97M-V": {"on_each_member's_sign": {"agree": 7, "disagree": 0}, "on_each_pair's_order": {"agree": 21, "disagree": 0}, "mean_difference": 0.00714, "mean_absolute_difference_as_percent_of_the_mean_size": 0.8, "mean_absolute_difference_in_changes_between_members_as_percent_of_their_mean_size": 6.1}, "r²SCAN-D4 against ωB97M-V": {"on_each_member's_sign": {"agree": 7, "disagree": 0}, "on_each_pair's_order": {"agree": 21, "disagree": 0}, "mean_difference": -0.0443, "mean_absolute_difference_as_percent_of_the_mean_size": 1.8, "mean_absolute_difference_in_changes_between_members_as_percent_of_their_mean_size": 12.9}, "B2GP-PLYP-D3(BJ) against ωB97M-V": {"on_each_member's_sign": {"agree": 7, "disagree": 0}, "on_each_pair's_order": {"agree": 21, "disagree": 0}, "mean_difference": -0.0229, "mean_absolute_difference_as_percent_of_the_mean_size": 0.4, "mean_absolute_difference_in_changes_between_members_as_percent_of_their_mean_size": 3.0}, "CCSD(T) against ωB97M-V": {"on_each_member's_sign": {"agree": 6, "disagree": 0}, "on_each_pair's_order": {"agree": 15, "disagree": 0}, "mean_difference": 0.05, "mean_absolute_difference_as_percent_of_the_mean_size": 0.5, "mean_absolute_difference_in_changes_between_members_as_percent_of_their_mean_size": 2.9}}}, {"quantity": "the threshold at 0 K of dissociative attachment, with the electron on what remains, in eV", "methods_and_checks": ["A threshold is the least energy that an electron has to bring for the parts at rest, with no barrier or resonance calculated, and a negative one means that the step gives out energy. Single points in PySCF, in a triple-zeta basis with diffuse functions (quadruple zeta for CCSD(T)), on ωB97X-D3(BJ) structures, with a shared spin–orbit shift and, unless the value is vertical, zero-point energy. A member may never have been made. Each ion has the lowest form that any start reached. Other isomers weren't searched for, and may lie lower. Thresholds of attachment aren't checked against measurements."], "members": [{"member": "e⁻ + AsHMe2 → AsHMe⁻ + CH3 (X = Me)", "ωB97M-V": 1.82, "PBE0-D3(BJ)": 1.83, "r²SCAN-D4": 1.65, "B2GP-PLYP-D3(BJ)": 1.8, "CCSD(T)": 1.75}, {"member": "e⁻ + AsHF2 → AsHF⁻ + F (X = F)", "ωB97M-V": 3.4, "PBE0-D3(BJ)": 3.34, "r²SCAN-D4": 3.46, "B2GP-PLYP-D3(BJ)": 3.45, "CCSD(T)": 3.44}, {"member": "e⁻ + AsHBr2 → AsHBr⁻ + Br (X = Br)", "ωB97M-V": 0.89, "PBE0-D3(BJ)": 1.1, "r²SCAN-D4": 1.12, "B2GP-PLYP-D3(BJ)": 1.02, "CCSD(T)": 0.88}, {"member": "e⁻ + AsH(NHMe)2 → AsH(NHMe)⁻ + NHMe (X = NHMe, methylamido)", "ωB97M-V": 1.73, "PBE0-D3(BJ)": 1.7, "r²SCAN-D4": 1.57, "B2GP-PLYP-D3(BJ)": 1.79, "CCSD(T)": 1.74}, {"member": "e⁻ + AsH(NEtMe)2 → AsH(NEtMe)⁻ + NEtMe (X = NEtMe, ethylmethylamido)", "ωB97M-V": 1.32, "PBE0-D3(BJ)": 1.3, "r²SCAN-D4": 1.13, "B2GP-PLYP-D3(BJ)": 1.42, "CCSD(T)": 1.38}, {"member": "e⁻ + AsH(NEt2)2 → AsH(NEt2)⁻ + NEt2 (X = NEt2, diethylamido)", "ωB97M-V": 1.27, "PBE0-D3(BJ)": 1.22, "r²SCAN-D4": 1.05, "B2GP-PLYP-D3(BJ)": 1.36}, {"member": "e⁻ + AsH(OiPr)2 → AsH(OiPr)⁻ + OiPr (X = OiPr, isopropoxo)", "ωB97M-V": 2.1, "PBE0-D3(BJ)": 2.02, "r²SCAN-D4": 1.98, "B2GP-PLYP-D3(BJ)": 2.24, "CCSD(T)": 2.21}], "agreement": {"margin": 0.05, "all methods": {"on_each_member's_sign": {"agree": 7, "disagree": 0}, "on_each_pair's_order": {"agree": 17, "disagree": 1, "too_close_to_tell": 3}}, "PBE0-D3(BJ) against ωB97M-V": {"on_each_member's_sign": {"agree": 7, "disagree": 0}, "on_each_pair's_order": {"agree": 20, "disagree": 0, "too_close_to_tell": 1}, "mean_difference": -0.00286, "mean_absolute_difference_as_percent_of_the_mean_size": 3.7, "mean_absolute_difference_in_changes_between_members_as_percent_of_their_mean_size": 10.7}, "r²SCAN-D4 against ωB97M-V": {"on_each_member's_sign": {"agree": 7, "disagree": 0}, "on_each_pair's_order": {"agree": 18, "disagree": 1, "too_close_to_tell": 2}, "mean_difference": -0.0814, "mean_absolute_difference_as_percent_of_the_mean_size": 9.2, "mean_absolute_difference_in_changes_between_members_as_percent_of_their_mean_size": 19.6}, "B2GP-PLYP-D3(BJ) against ωB97M-V": {"on_each_member's_sign": {"agree": 7, "disagree": 0}, "on_each_pair's_order": {"agree": 19, "disagree": 0, "too_close_to_tell": 2}, "mean_difference": 0.0786, "mean_absolute_difference_as_percent_of_the_mean_size": 4.7, "mean_absolute_difference_in_changes_between_members_as_percent_of_their_mean_size": 7.0}, "CCSD(T) against ωB97M-V": {"on_each_member's_sign": {"agree": 6, "disagree": 0}, "on_each_pair's_order": {"agree": 14, "disagree": 0, "too_close_to_tell": 1}, "mean_difference": 0.0233, "mean_absolute_difference_as_percent_of_the_mean_size": 2.7, "mean_absolute_difference_in_changes_between_members_as_percent_of_their_mean_size": 7.6}}}]}